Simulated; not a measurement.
{"formula": "La2ScPt3Ge4", "space_group": "P-4m2", "property": "Bader charges", "method": {"name": "r²SCAN, with Bader's analysis of the density", "program": "our DFT code", "known_error": "In our tests on over 100 crystals, our DFT code's and VASP's mean charges of an element differed by 0.01 e in the median, and by about 0.3 e at most, in perchlorates, where our DFT code's match a calculation with all the electrons."}, "notes": ["Sites are numbered by element in the order of the structure's list, and are given only where an element's atoms differ by 0.05 e or more.", "A Bader charge is not an oxidation state: in a salt it's usually smaller, and in an alloy it also counts how the atoms share the space.", "Our own script averages the atoms' charges, and gives any maximum of the density on a bond between two like atoms of a non-metal or metalloid to those atoms.", "Electrons between the atoms, as in an electride, count as an atom's unless the density has a maximum there.", "The values leave out spin–orbit coupling."], "structure": {"cell": {"a": 4.319, "c": 10.877}, "sites": [["La", "2g", 0, 0.5, 0.2629], ["Sc", "1a", 0, 0, 0], ["Pt", "1b", 0.5, 0.5, 0], ["Pt", "2g", 0, 0.5, 0.618], ["Ge", "1c", 0.5, 0.5, 0.5], ["Ge", "1d", 0, 0, 0.5], ["Ge", "2g", 0, 0.5, 0.8505]], "relaxed_in": "r²SCAN", "starting_structure": "a calculated one from the Alexandria database"}, "values": {"mean_charges_e": {"La": 1.62, "Sc": 1.55, "Pt": -1.32, "Ge": -0.21}, "charges_of_unlike_sites_e": {"Pt1": -1.37, "Pt2": -1.29, "Ge1": 0.33, "Ge2": 0.33, "Ge3": -0.74}, "mean_basin_volumes_Å3": {"La": 21.7, "Sc": 11.5, "Pt": 24.6, "Ge": 18.5}}, "ground_state": {"method": "r²SCAN", "program": "our DFT code", "energy_above_hull_meV_per_atom": 64, "magnetic_order": "none"}, "run_times": {"this_property": ["Our DFT code, r²SCAN single point with Bader charges (10 atoms, 432 k-points): 47 s on 4 vCPUs (Intel Xeon)."]}}